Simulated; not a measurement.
{"formula": "TaNb4Se2S2", "space_group": "C2/m", "property": "relaxed structure and formation energy", "method": {"name": "r²SCAN", "program": "dft", "known_error": "On compounds other than oxides and halides in our tests, it missed measured formation enthalpies by 0.06 eV per atom and volumes by 1.6% on average. Its competing phases and elements may have used one too. Put on one zero, their energies agreed within 0.13 meV per atom in nine of ten, but about one magnetic run in fifty ended in another state."}, "notes": ["A learned potential took the relaxation's first steps, and DFT finished it. No distortion of lower symmetry was looked for, except any that an order of spins or orbitals brings, so the crystal may be unstable against one.", "The values with spin–orbit coupling rest on a further run, with no atom moved. All the others leave it out.", "The hull is built from a list of measured and predicted phases of these elements, in the same method. Most of those were relaxed by a learned potential and then loosely by DFT, which in a few left the potential's cell as it was.", "In our tests the cohesive energies of 22 transition metals missed by 0.4 eV per atom on average, and a compound carries its elements' errors in proportion.", "The states at the Fermi level are averaged over about 0.1 eV.", "A label such as Nb1 counts that element's sites, in the structure's order.", "The formation energy is relative to bcc Ta, bcc Nb, trigonal Se and orthorhombic S₈.", "Our list of phases has no other structure of this formula, so none was compared."], "values": {"formation_energy_eV_per_atom": -0.886, "energy_above_hull_meV_per_atom": 40, "cohesive_energy_eV_per_atom": 5.85, "band_gap_eV": 0.0, "states_at_fermi_level_per_eV_per_atom": 0.45, "unenhanced_sommerfeld_coefficient_mJ_per_K2_per_mol_of_atoms": 1.06, "density_g_per_cm3": 7.93, "volume_Å3_per_atom": 18.01, "magnetic_order": "none", "formation_energy_with_spin_orbit_eV_per_atom": -0.886, "band_gap_with_spin_orbit_eV": 0.0, "states_at_fermi_level_with_spin_orbit_per_eV_per_atom": 0.45, "dimensions_of_bonding": 3, "is_polar": false, "nearest_neighbours_Å": {"Nb–S": 2.48, "Nb–Se": 2.63, "Ta–S": 2.71}, "neighbours": {"Ta": "2 S at 2.71 Å, 8 Nb (4 at 2.85 and 4 at 2.86 Å), 2 Se at 2.87 Å and 2 Ta at 3.38 Å", "Nb1": "2 S at 2.54 Å, 3 Se (1 at 2.63 and 2 at 2.70 Å), 2 Ta at 2.86 Å and 6 Nb at 3.15 to 3.38 Å", "Nb2": "3 S (1 at 2.48 and 2 at 2.57 Å), 2 Se at 2.66 Å, 2 Ta at 2.85 Å and 6 Nb at 3.12 to 3.38 Å", "Se": "5 Nb (1 at 2.63, 2 at 2.66 and 2 at 2.70 Å) and 1 Ta at 2.87 Å", "S": "5 Nb (1 at 2.48, 2 at 2.54 and 2 at 2.57 Å) and 1 Ta at 2.71 Å"}, "lowest_mixture_of_other_formulas": [{"formula": "Nb3Se3S", "space_group": "P6_3/m", "share_of_atoms": 0.518, "formation_energy_eV_per_atom": -1.109, "structure_is_by_analogy": true}, {"formula": "Ta3Nb2S2", "space_group": "I4/mmm", "share_of_atoms": 0.259, "formation_energy_eV_per_atom": -0.668, "structure_is_from": "our own calculations"}, {"formula": "Nb14S5", "space_group": "Pnma", "share_of_atoms": 0.172, "formation_energy_eV_per_atom": -0.649, "structure_is_from": "the Materials Project"}, {"formula": "Nb3S4", "space_group": "P6_3/m", "share_of_atoms": 0.051, "formation_energy_eV_per_atom": -1.303, "structure_is_from": "the Materials Project"}], "energy_above_that_mixture_meV_per_atom": 40}, "structure": {"cell": {"a": 13.739, "b": 3.383, "c": 9.54, "beta": 133}, "sites": [["Ta", "2a", 0, 0, 0], ["Nb", "4i", 0.3052, 0, 0.6811], ["Nb", "4i", 0.3732, 0, 0.0757], ["Se", "4i", 0.0569, 0, 0.3505], ["S", "4i", 0.2635, 0, 0.2009]], "relaxed_in": "r²SCAN", "before_relaxation": {"source": "a calculated one, made by putting other elements into a structure from the Materials Project or the Crystallography Open Database and relaxing it with the learned potential PET-OMat", "space_group": "C2/m", "cell": {"a": 13.753, "b": 3.407, "c": 9.584, "beta": 133.07}, "sites": [["Ta", "2a", 0, 0, 0], ["Nb", "4i", 0.3069, 0, 0.6818], ["Nb", "4i", 0.3709, 0, 0.0726], ["Se", "4i", 0.0546, 0, 0.3503], ["S", "4i", 0.2637, 0, 0.2039]]}}, "notes_on_the_results": {"notes": ["Through its 2 Se and 2 S, Ta shares edges with 8 Nb, and corners with 4 Nb. Through its 3 Se and 2 S, Nb1 shares edges with 2 Ta and 6 Nb, and corners with 1 Ta and 8 Nb (Nb–S/Se–Nb 124 to 140°). Through its 2 Se and 3 S, Nb2 shares edges with 2 Ta and 6 Nb, and corners with 1 Ta and 8 Nb (Nb–S/Se–Nb 124 to 140°).", "No lower state came from starting with parallel or opposed spins."]}, "run_times": {"relaxation_and_ground_state": ["The learned potential PET-MAD, first guess at the structure, which DFT may not use (9 atoms): 16 s on 4 vCPUs (AMD EPYC).", "r²SCAN single point, 8 runs (9 atoms): from 13 s (192 k-points, light settings) to 27 s (192 k-points, spin-polarised, light settings) on 4 vCPUs, summing to 2.7 min.", "r²SCAN single point, 3 runs: from 10 s (9 atoms, 576 k-points) to 18 s (18 atoms, 96 k-points, spin-polarised, light settings) on 16 vCPUs (AMD EPYC), summing to 44 s.", "r²SCAN relaxation (9 atoms, 288 k-points, 7 steps): 23 s on 16 vCPUs (AMD EPYC).", "r²SCAN single point with band energies (9 atoms, 300 k-points, bands at 377 k-points): 15 s on 16 vCPUs (AMD EPYC).", "r²SCAN single point with density of states (9 atoms, 135 k-points, 1,080-point k-mesh for the density of states): 10 s on 16 vCPUs (AMD EPYC).", "r²SCAN+SOC single point with density of states (9 atoms, 135 k-points, 1,080-point k-mesh for the density of states): 34 s on 16 vCPUs (AMD EPYC).", "Together these used 45 vCPU-minutes."]}}